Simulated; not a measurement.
{"formula": "Li2PtH6", "space_group": "Fm-3m", "property": "point defect", "of": {"defect": "Yb on Pt's site"}, "method": {"name": "r²SCAN supercell at one k-point, searched from several starting structures in PBEsol, corrected for its size, and set against HSE06's band edges", "program": "VASP 6.6.1, with our DFT code for the band edges and the permittivity, and pydefect 0.10.1 for the correction", "known_error": "Levels of a 4f shell weren't checked against measurement, but in r²SCAN Eu's lay 1.1 and 2.9 eV nearer the valence band, in two crystals, than an empirical model of spectra puts them; formation energies were 0.5 eV off for Schottky and Frenkel pairs, nearly all in halides, and a like calculation of neutral oxygen vacancies was 0.8 eV off."}, "notes": ["Charges from 0 to −2 were calculated, in a supercell of 72 atoms whose images lie 9.5 Å apart. There, at one mean-value k-point, away from Γ, VASP relaxed six defect structures with PBEsol, and then, with r²SCAN, the best at each charge that the defect held. A relaxation stops, often at its first step in the second functional, once it is predicted to gain under 4 meV more in the first or 8 meV in the second, and that gain is counted. One that runs out of steps may have up to 50 meV left. The size correction (after Kumagai and Oba) uses a static permittivity of 12.3.", "The band edges are HSE06's, by our DFT code, 3.9 eV apart. Aligned by the mean electrostatic potential, HSE06's valence-band top lies 0.37 eV below r²SCAN's, and its conduction-band bottom 0.23 eV above r²SCAN's, whose gap is 3.30 eV with the supercell's settings. These values leave out spin–orbit coupling, which narrows the ground state's gap by 0.06 eV. Unless it is said below, a deep level stays put while those edges move, so its depth changes by that edge's shift.", "The remaining notes are on the crystal's structure and ground state.", "The gap in r²SCAN is typically 20 to 30% too narrow, by our tests."], "caution": "Some of these results are doubtful; see the notes after them.", "structure": {"cell": {"a": 6.692}, "sites": [["Li", "8c", 0.25, 0.25, 0.25], ["Pt", "4a", 0, 0, 0], ["H", "24e", 0.2436, 0, 0]], "relaxed_in": "r²SCAN", "starting_structure": "a calculated one from the Materials Project"}, "values": {"stable_charges": null, "transition_levels": null, "formation_energy_with_fermi_level_at_valence_band_top_eV": null, "formation_energy_with_fermi_level_in_mid_gap_eV": null}, "ground_state": {"method": "r²SCAN", "program": "our DFT code", "energy_above_hull_meV_per_atom": 0, "magnetic_order": "none"}, "notes_on_the_results": {"notes": ["The defect's levels aren't settled, since at a charge of 0 and −2 the whole cell rearranged. Started from the same rearrangement, the perfect supercell gains nothing that matters in PBEsol, so the rearrangement is the defect's own, and reaches too far for this cell.", "These further numbers aren't settled. States at a charge of 0 and −2 aren't counted, since the whole cell rearranged. If they are counted, then by r²SCAN's own states, at 0 and −2, the charge is 0 throughout the gap, and the uncounted state at a charge of −2 misses being stable by 1.47 eV. The formation energy in mid-gap is then 3.74 eV, under the conditions of growth that favour the defect most."]}, "run_times": {"this_property": ["Our DFT code, HSE06 single point with band energies (9 atoms, 4×4×4 k-mesh, bands at 2 k-points): 4 s on 16 vCPUs (Intel Xeon).", "Our DFT code, r²SCAN single point with band energies (9 atoms, 6×6×6 k-mesh, bands at 4 k-points): 3 s on 4 vCPUs (AMD EPYC).", "Our DFT code, r²SCAN DFPT Γ-point phonons, permittivity and Born charges with their ground state (9 atoms, 5×5×5 k-mesh, 6×6×6 k-mesh for the field's response in a reduced basis, 10×10×10 k-mesh for the sum of the electric susceptibility): 71 s on 4 vCPUs (Intel Xeon).", "pydefect, finite-size charge corrections, 2 runs: 2 to 3 s each on 4 vCPUs (AMD EPYC).", "Its runs, timed or not, include those on the perfect crystal, and any on an element, but not those behind its hull of competing phases."]}}